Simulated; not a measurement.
{"formula": "C4H14Cl2N2O", "space_group": "C2/c", "property": "relaxed structure and formation energy", "method": {"name": "r²SCAN+rVV10", "program": "dft", "known_error": "On molecular and organic crystals with hydrogen in our tests, none with a Hubbard U, it put 14 formation energies 0.1 eV per atom below their measured enthalpies, and made volumes 5% too small, on average. Its competing phases and elements may have used any of our builds. Put on one zero, their energies agreed within 0.13 meV per atom in nine of ten, but about one magnetic run in fifty ended in another state."}, "notes": ["The hull is built from a list of measured and predicted phases of these elements, in the same method. Most of those were relaxed by a learned potential and then loosely by DFT, which in a few left the potential's cell as it was.", "The formation energy leaves out zero-point energy, which matters with so much hydrogen, and in our tests those of compounds rich in N–H bonds lay 0.06 to 0.19 eV per atom below their measured enthalpies.", "The cohesive energy is relative to free atoms, and not to free molecules.", "An organic compound can lie far above the hull and still keep, since its bonds change only over high barriers.", "The groups are judged by their atoms' distances, and leave out bonds to metals.", "A label such as C1 counts that element's sites, in the structure's order.", "The formation energy is relative to graphite, H₂ molecules, O₂ molecules, N₂ molecules and Cl₂ molecules.", "Our list of phases has no other structure of this formula, so none was compared.", "In a crystal of molecules, the gap in r²SCAN+rVV10 was typically 35 to 45% narrower than by G₀W₀ in our tests."], "caution": "Some of these results are doubtful; see the notes after them.", "structure": {"cell": {"a": 10.274, "b": 6.029, "c": 13.251, "beta": 104.65}, "sites": [["C", "8f", 0.0192, 0.2268, 0.4748], ["C", "8f", 0.1195, 0.1089, 0.5611], ["H", "8f", 0.0191, -0.0023, 0.3575], ["H", "8f", 0.059, 0.3078, 0.9961], ["H", "8f", 0.0762, 0.4624, 0.7664], ["H", "8f", 0.0686, 0.3482, 0.4364], ["H", "8f", 0.1217, 0.1533, 0.1618], ["H", "8f", 0.1659, 0.2247, 0.6229], ["H", "8f", 0.1971, 0.0265, 0.5316], ["O", "4e", 0, 0.4363, 0.25], ["N", "8f", 0.0507, 0.0676, 0.1066], ["Cl", "8f", 0.1953, 0.1358, 0.8316]], "relaxed_in": "r²SCAN+rVV10", "before_relaxation": {"source": "a measured one from the Crystallography Open Database", "space_group": "C2/c", "cell": {"a": 10.223, "b": 6.332, "c": 13.539, "beta": 107.59}, "sites": [["C", "8f", 0.0286, 0.2185, 0.4876], ["C", "8f", 0.1266, 0.0831, 0.5686], ["H", "8f", 0.0071, 0.0321, 0.3662], ["H", "8f", 0.0344, 0.2888, 0.9821], ["H", "8f", 0.066, 0.465, 0.743], ["H", "8f", 0.0798, 0.3262, 0.464], ["H", "8f", 0.1105, 0.1717, 0.1486], ["H", "8f", 0.1741, 0.1695, 0.6277], ["H", "8f", 0.1947, 0.0223, 0.5402], ["O", "4e", 0, 0.457, 0.25], ["N", "8f", 0.0507, 0.0887, 0.1025], ["Cl", "8f", 0.2012, 0.0949, 0.8365]]}}, "values": {"formation_energy_eV_per_atom": -0.457, "energy_above_hull_meV_per_atom": 106, "cohesive_energy_eV_per_atom": 3.88, "band_gap_eV": 5.87, "gap_is_direct": false, "least_direct_gap_eV": 5.9, "density_g_per_cm3": 1.48, "volume_Å3_per_atom": 8.63, "magnetic_order": "none", "covalent_groups_of_non_metals_per_formula_unit": {"C4H12N2": 1, "H2O": 1}, "dimensions_of_bonding": 0, "is_polar": false, "nearest_neighbours_Å": {"H–O": 0.97, "H–N": 1.03, "C–H": 1.09, "H–Cl": 2.09}, "neighbours": {"C1 and C2": "2 H at 1.09 Å (110° apart), 1 N at 1.49 Å and 1 C at 1.51 Å (N–C–C 110 to 111°)", "H1": "1 N at 1.04 Å, facing 1 Cl at 2.09 Å (N–H···Cl 163°)", "H2, H4, H6 and H7": "1 C at 1.09 Å", "H3": "1 O at 0.97 Å, facing 1 Cl at 2.36 Å (O–H···Cl 157°)", "H5": "1 N at 1.03 Å, facing 1 Cl at 2.25 Å (N–H···Cl 138°)", "O": "2 H at 0.97 Å (102° apart)", "N": "2 H at 1.03 and 1.04 Å (109° apart) and 2 C at 1.49 Å (C–N–C 111°)", "Cl": "1 H at 2.09 Å"}, "lowest_mixture_of_other_formulas": [{"formula": "NH4Cl", "space_group": "P-43m", "share_of_atoms": 0.522, "formation_energy_eV_per_atom": -0.706, "structure_is_from": "the Materials Project"}, {"formula": "CH4", "space_group": "I-43m", "share_of_atoms": 0.217, "formation_energy_eV_per_atom": -0.258, "structure_is_from": "the Materials Project"}, {"formula": "H2O", "space_group": "R-3", "share_of_atoms": 0.13, "formation_energy_eV_per_atom": -1.067, "structure_is_from": "the Materials Project"}, {"formula": "C", "share_of_atoms": 0.13}], "energy_above_that_mixture_meV_per_atom": 106}, "measured": ["Measured at 297 K: a = 10.223 Å, b = 6.332 Å, c = 13.539 Å and β = 107.59° (Dehghanpour et al., Acta Crystallographica E, 2001; COD 2200498). The relaxed volume is 5.0% smaller. In the measured cell, the relaxed fractional coordinates put every atom but H within 0.27 Å of its measured place, and every H within 0.39 Å. A measured place of H is often rough, above all where it was found with X-rays, which hardly see H and put it too near the atom that it is bonded to.", "Measured: volume 8.99 Å³/atom (296 K, diffraction).", "Measured: volume 9.08 Å³/atom (297 K, diffraction)."], "notes_on_the_results": {"notes": ["DFT reaches this structure both by itself and after a learned potential has taken the relaxation's first steps. No distortion of lower symmetry was looked for, except any that an order of spins or orbitals brings, so the crystal may be unstable against one.", "In a separate calculation of its elastic constants at 0 K, a strain lowered the structure's energy, so it came out mechanically unstable. These values are for it undistorted.", "The strongest bonds, judged by their lengths, form separate C₄H₁₂N₂ and H₂O groups and single Cl atoms, and the shortest contact between those is H–Cl at 2.09 Å. Between atoms other than H it is O–N at 3.05 Å.", "The relaxed crystal is itself among the listed phases, and the Materials Project or the COD lists a sample in its space group.", "No moments survive from a start with parallel spins.", "The band gap is indirect, from the zone-boundary point k = (0.5, 0.5, 0) to Γ. The least direct gap lies at Γ. Here k is in the reciprocal axes of the conventional cell."]}, "run_times": {"relaxation_and_ground_state": ["The learned potential PET-MAD, first guess at the structure, which DFT may not use (46 atoms): 39 s on 4 vCPUs (AMD EPYC).", "r²SCAN+rVV10 single point, 2 runs (46 atoms, 24 k-points, spin-polarised): 8 to 9 s each on 16 vCPUs (AMD EPYC).", "r²SCAN+rVV10 relaxation, 4 runs (46 atoms): from 10 s (24 k-points, 5 steps) to 18 s (24 k-points, 11 steps) on 16 vCPUs (AMD EPYC), summing to 58 s.", "r²SCAN+rVV10 single point with band energies, 2 runs (46 atoms, 24 k-points): 9 s (bands at 30 k-points) and 13 s (bands at 64 k-points) on 16 vCPUs (AMD EPYC).", "Together these used 28 vCPU-minutes."]}}